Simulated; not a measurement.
{"formula": "Sr5Al5Bi", "space_group": "P-6m2", "property": "electron–phonon coupling and superconductivity", "method": {"name": "An attempt at harmonic phonons and their coupling to the electrons by linear response in r²SCAN, without spin–orbit coupling, and then at the isotropic Eliashberg equations, with an assumed μ* of 0.13, the conventional value (arXiv:cond-mat/9604124), which we take at the phonons' root mean square energy", "program": "dft"}, "notes": ["The DFT code relaxed the crystal again in r²SCAN, where its volume is the same. Linear response gave its harmonic phonons and their coupling to the electrons, on a mesh that stands for a supercell 12 Å wide. The electrons' smearing of 0.4 eV, with which the phonons were calculated, can hide a weak charge-density wave. For the sums over the Fermi surface, the phonons and their coupling were interpolated onto a much denser mesh.", "Spin–orbit coupling is left out, which may matter with Bi."], "caution": "Some of these results are doubtful; see the notes after them.", "values": {"electron_phonon_coupling_lambda": null, "superconducting_temperature_K": null}, "structure": {"cell": {"a": 5.848, "c": 10.85}, "sites": [["Sr", "1a", 0, 0, 0], ["Sr", "2h", "1/3", "2/3", 0.3284], ["Sr", "2i", "2/3", "1/3", 0.2109], ["Al", "2g", 0, 0, 0.3085], ["Al", "3k", 0.8266, 0.1734, 0.5], ["Bi", "1c", "1/3", "2/3", 0]], "relaxed_in": "r²SCAN", "starting_structure": "a calculated one, made by putting other elements into a structure from the Materials Project or the Crystallography Open Database and relaxing it with the learned potential PET-OMat"}, "ground_state": {"method": "r²SCAN", "program": "dft", "energy_above_hull_meV_per_atom": 9, "magnetic_order": "none"}, "notes_on_the_results": {"notes": ["No value is given. It is a semimetal or a poor metal, with a plasma energy of 0.8 eV in r²SCAN, whose few carriers depend too much on the functional and the mesh.", "The run's numbers follow all the same. They may be far off.", "Coupling: λ = 0.04, with 0.06 states per eV per atom at r²SCAN's Fermi level. The density of states is averaged over much less than 0.1 eV, and a mean over that range differs from it. The phonons that couple have a logarithmic mean of 12.7 meV and a root mean square of 18.8 meV, so λ⟨ω²⟩ = 14 meV². That product goes inversely as the mass of the atoms that move, so it weighs light atoms most, and compares the strength of scattering only between crystals of like masses. The highest phonon is 40.6 meV.", "Phonons under 12.9 meV give half of λ. By wavevector, the 9% of the zone that couples most strongly gives half. The three lowest of the 33 branches give 12%. By the atoms that move, Sr gives 0.02, Al gives 0.02 and Bi gives 0.01.", "Transition: the isotropic Eliashberg equations give none down to 0.1 K with an assumed repulsion of μ* = 0.13, or even 0.10.", "The coupling makes the electrons 1 + λ = 1.04 times as heavy, and with that their heat capacity over the temperature is γ = 1.50 mJ/(mol K²) per formula unit. The bands alone give a plasma energy of E = 0.8 eV and a Fermi speed of v = 0.34 × 10⁶ m/s, in the mean over directions. With no isotropic transition, no gap, penetration depth or coherence length is given.", "With an eighth of the points on the mesh for the Fermi surface, λ comes out 4% lower. The full mesh's density of states is within 3% of the converged one. The phonons' own mesh wasn't refined."], "on_the_method": {"known_error": "In our tests on 39 superconductors it gave 0.3 to 5.5 times the measured transition temperature, and typically 1.3 times, on 20 its λ was typically 1.5 times the value inferred from experiment, and a few metals that hardly superconduct, or don't, got transitions of up to 12 K. Those runs had passed the checks that this one failed."}}, "run_times": {"this_property": ["r²SCAN single point, 2 runs (11 atoms): 14 s (48 k-points) and 25 s (405 k-points) on 4 vCPUs (Intel Xeon).", "r²SCAN relaxation (11 atoms, 196 k-points, 2 steps): 9 s on 16 vCPUs (Intel Xeon).", "r²SCAN DFPT electron–phonon coupling with its ground state, Boltzmann resistivity and Eliashberg equations (11 atoms, 6×6×6 k-mesh, 2×2×2 q-mesh, 14×14×14 fine k- and q-mesh): 27 min on 60 vCPUs (Intel Xeon).", "Together these used 27 vCPU-hours."]}}